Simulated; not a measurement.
{"fragment": "CCHCHCC", "formula": "C5H2", "face": "ScSi(010)", "about": "Part of a network of reactions for the thermal atomic layer deposition of ScSi on itself. The slab was cut from the crystal at rev-vdW-DF2's lattice (a = 3.975, b = 9.870, c = 3.658 Å), and is 7.6 Å thick, with its lowest 50% of atoms held and Sc and Si outermost. In rev-vdW-DF2 it had the lowest surface energy of 26 endings of 9 low-index faces that aren't polar, each in its smallest cell, at chemical potentials midway between those of the film's equilibria with its two neighbouring solids. In rev-vdW-DF2's tests of this slab with Cl, CO and an adatom, a finer k-mesh than the energies' moved an energy of adsorption by up to 0.01 eV (0.6%), a wider cell (where the site was the same) by 0.007 eV (0.3%), and more held layers by 0.02 eV (1.1%), where the percentages are of those energies' mean size. Its low work function can bring the program's warning of density in the vacuum, but 7.5 Å more vacuum moved the energies of HN(CH₃)₂, CH₃ and Br by at most 0.001 eV (0.1% of their binding).", "method": "Plane-wave PAW DFT. rev-vdW-DF2 made the structures and vibrations, from starts that learned potentials proposed, and r²SCAN+rVV10, optB88-vdW and RPBE are single points on those structures. optB88-vdW is close kin to rev-vdW-DF2, so their agreement shows little, and RPBE has no dispersion, so it binds large fragments too weakly. A star marks what is adsorbed. Each fragment is alone in its cell on a clean face, where a film that grows is crowded and rough. Energies are electronic, with no zero-point energy unless they say so. The slab is Sc32Si32, with its lowest 32 atoms held, in a cell of 1.16 nm² by 25 Å, with a dipole correction. Its k-mesh is 2×2 shifted for structures and 3×3 for energies, which are extrapolated from a Gaussian smearing of 0.2 eV. Each energy had a search for lower electronic states. rev-vdW-DF2's also tested for a magnet, and the other methods have spin only where it found one. Free molecules and solids were relaxed in rev-vdW-DF2 too, in cells and meshes of their own, and each method has one cutoff for them and the slab. Atoms count as bonded within 1.22 times the sum of their covalent radii plus 0.1 Å, and hollows of different stacking aren't told apart. Wavenumbers are with the slab held still, so by the reduced mass the stretch of a bond to one of its atoms is too low, by up to about half where that atom is much the lighter.", "search": "The learned potential PET-MAD relaxed 112 starts, which were made by docking it at random sites. It then tried 96 changes to the lowest. Another learned potential relaxed 144 more starts. DFT relaxed 5 of the proposed structures.", "known_errors": ["Against 9 binding energies of H, O and small molecules on Ru, Rh and Ir, derived from measurements, the mean absolute error was 0.33 eV (29% of the mean size) in rev-vdW-DF2, 0.49 (43%) in r²SCAN+rVV10, 0.33 (29%) in optB88-vdW and 0.29 (25%) in RPBE. In rev-vdW-DF2, all of them were too strong. RPBE's error is mostly that of NH₃ and two alkanes, which it binds too weakly or not at all. In rev-vdW-DF2, 7 differences between them of over 0.2 eV (0.61 on average) were 25% off, and 100% had the right sign. So rev-vdW-DF2 missed our pass mark (0.2 eV and 25%, with differences under 50% off and 85% right in sign). Trends between faces are barely tested. No measured case had a halogen, a precursor or a large ligand, or was on Mo or a compound.", "A random 75 early fragments were searched again, about three times as hard and from another seed. In rev-vdW-DF2 that found a state over 0.1 eV lower (3% of a mean formation energy) in 6 of them, by at most 0.8 eV. The larger ones among them had had about 50 to 65 starts on PET-MAD, where later ones have 112."], "first_starts_that_became_something_else_on_PET-MAD": {"cyclo[CCCCHCH]*": 8, "cyclo[CCH(CC)CH]*": 3, "cyclo[CCCH(C)CH]*": 1}, "formation_energy_eV": {"reaction": "5 CH4(g) → CCHCHCC* + 9 H2(g)", "rev-vdW-DF2": 6.77, "r²SCAN+rVV10": 7.58, "optB88-vdW": 6.62, "RPBE": 8.26, "range": "1.64 eV, 22% of their mean size (0.96 eV without RPBE)", "signs": "agree"}, "in_rev-vdW-DF2": {"bonded": "C to 2 Sc and 1 Si (×2); C to 2 Sc; C to 1 Sc", "bonds_to_the_slab_Å": {"C1–Si(s)": [1.92], "C1–Sc(s)": [2.21, 2.42], "C2–Sc(s)": [2.31, 2.39], "C3–Sc(s)": [2.43], "C7–Si(s)": [1.91], "C7–Sc(s)": [2.21, 2.52]}, "own_bonds_Å": {"C1–C2": 1.44, "C2–C3": 1.44, "C3–H4": 1.1, "C3–C5": 1.42, "C5–H6": 1.1, "C5–C7": 1.43}, "bader_charge_e": -3.59, "bader_charges_e": {"C1": -1.35, "C2": -0.54, "C3": -0.2, "H4": -0.0, "C5": -0.12, "H6": -0.0, "C7": -1.37}, "work_function_eV": {"clean": 2.93, "with_it": 3.44}, "d_band_centre_of_the_bonded_atoms_when_clean_eV": 1.38, "largest_move_of_a_slab_atom_Å": 0.37, "wavenumbers_cm-1": "137 185 247 289 310 366 418 445 494 596 716 743 827 952 1070 1156 1176 1333 1355 2911 2938", "poses_and_their_eV_above_it_on_the_structures_mesh": [["C to 2 Sc and 1 Si (×2); C to 2 Sc; C to 1 Sc", 0.0], ["C to 2 Sc and 1 Si (×3); C to 1 Sc (×2)", 0.06], ["C to 2 Sc and 1 Si (×2); C to 1 Sc; C to 2 Sc and 2 Si", 0.09], ["C to 3 Sc and 1 Si; C to 2 Sc; C to 1 Sc; C to 2 Sc and 1 Si", 0.1]], "structure_Å": "C1 0.00 0.00 1.05; C2 0.41 1.33 1.40; C3 1.59 1.51 2.21; H4 1.85 0.76 2.97; C5 2.43 2.65 2.08; H6 3.15 2.80 2.90; C7 2.33 3.66 1.08; Si(s) -0.44 0.43 -0.78; Sc(s) 2.20 0.40 0.14; Sc(s) -0.13 -2.03 0.16; Sc(s) -0.45 3.06 0.15; Si(s) 2.09 3.10 -0.73; Sc(s) 1.97 5.64 0.14; Sc(s) 4.61 3.15 0.14"}, "run_times": ["a search for a fragment's poses with the learned potential PET-MAD (71 atoms): 601 s on 16 vCPUs (Intel Xeon).", "relaxations with a learned potential, and not DFT (71 atoms): 19 s on one shared H100.", "rev-vdW-DF2 relaxation of a slab, 6 runs (64 to 71 atoms): 66 to 213 s each on 16 vCPUs (AMD EPYC, Intel Xeon).", "rev-vdW-DF2 single point on a slab, with a search for lower electronic states, 4 runs (64 to 71 atoms): 26 to 254 s each on 16 vCPUs (AMD EPYC, Intel Xeon).", "r²SCAN+rVV10 single point on a slab, with a search for lower electronic states, 2 runs (64 to 71 atoms): 99 to 282 s each on 16 vCPUs (AMD EPYC, Intel Xeon).", "optB88-vdW single point on a slab, with a search for lower electronic states, 2 runs (64 to 71 atoms): 34 to 87 s each on 16 vCPUs (AMD EPYC, Intel Xeon).", "RPBE single point on a slab, with a search for lower electronic states, 2 runs (64 to 71 atoms): 48 to 109 s each on 16 vCPUs (Intel Xeon).", "rev-vdW-DF2 force constants of an adsorbate by finite differences in the DFT code, 2 runs (71 atoms): 374 to 945 s each on 16 vCPUs (AMD EPYC, Intel Xeon)."]}